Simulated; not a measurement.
{"title": "On bare α-MoO₃(010), CCl₄ hands one Cl to one Mo atom, while the rest of it bonds to an O atom", "sort": "barrier of a ligand's transfer to an oxide", "process": "A model of a step in thermal atomic layer etching. Materials and reagents are varied systematically, so this pair needn't be a known or workable etch.", "equation": "O* + CCl₄ → O–CCl₃* + Cl*", "notation": "A star marks what is bound to the surface. Each gas is the one written molecule, though some would condense or form dimers, as those of Al and Ga do strongly.", "surface": "bare α-MoO₃(010). The reacting atom is one of the top Mo atoms, chosen for its low coordination. It starts with 6 O as neighbours. Only paths that hand the ligand to that atom were searched.", "series": [{"series": "On oxides, CCl₄ hands one Cl to a metal atom, while the rest of it bonds to an O atom", "what_changes": "the surface", "here": "bare α-MoO₃(010)"}, {"series": "On bare α-MoO₃(010), a reagent hands one Cl to one Mo atom, while the rest of it bonds to an O atom", "what_changes": "the reagent", "here": "CCl₄"}, {"series": "On bare α-MoO₃(010), a compound of C hands one Cl to one Mo atom, while the rest of it bonds to an O atom", "what_changes": "the ligands that stay", "here": "CCl₄"}], "method": {"slab": "The slab was cut from the bulk crystal, with one double layer of octahedra, of which the lower Mo and two in three of their O are held. For this record DFT relaxed all but the 27 held atoms of the slab's 72 (Mo₁₈O₅₄), in a periodic cell of 11.04 by 11.71 Å at 90° (1.29 nm²) that is 25 Å high.", "dft": "Plane-wave PAW DFT, with a cutoff of 540 eV (around which the plane waves fade out), the Γ point alone, Gaussian smearing of 0.02 eV and a dipole correction. Each gas is one molecule in a box, at the same cutoff. Structures were converged on r²SCAN+rVV10's own forces, to 0.03 eV/Å unless a doubt says otherwise, by our optimiser, in which a learned potential only chooses the next point. Each energy is then a single point with a search for lower electronic states, magnetic ones included. The values in HSE06-D3(BJ), rev-vdW-DF2, RPBE and ωB97M-V are such single points on r²SCAN+rVV10's structures, and not those methods' own minima or saddles. RPBE has no dispersion term, so can put a state that dispersion binds, as it does a large adsorbed molecule, far too high.", "search": "Paths were searched with the potential PET-MAD (PET-MAD-S 1.6, learned from r²SCAN without spin), with D3(BJ) added. From 32 choices of reacting atoms it relaxed 336 poses with the bonds half made, tried to climb from 50 of them to saddles, and drove the bonds from 30 other starts, and found 6 paths, repeats included. The choices were of these sorts: C goes to a terminal O of the same Mo atom; C goes to a bridging O of the same Mo atom; C goes to a terminal O that isn't bonded to that Mo atom; C goes to a bridging O that isn't bonded to that Mo atom. One of the lowest paths was then tried in the DFT run that was kept. A path, or another reaction altogether, may exist.", "zero_point_terms": "They are harmonic, from the vibrations of 14 atoms at and around the reacting bonds, with all the others held.", "warnings": "The optimiser's points go through the program's interface for dynamics, which can warn of a trajectory's energy whenever the search jumps to an unrelated structure. A real change of electronic state at a given structure shows against its single point, and is then listed as a doubt."}, "known_errors": ["This sort of step hasn't been checked against measurements on surfaces.", "A search with twice the effort and another seed led DFT to a highest saddle or a product over 0.1 eV lower in 8 of 28 repeated cases (by up to 1.19 eV), and to another sort of outcome in 3. On bare oxides alone, it found a lower one in 4 of 7. A finer k-mesh changed 14 cases' energies by 0.003 eV on average (0.4% of their mean size), and by at most 0.01.", "Molecules and crystals passed our check of the changes between like cases, against measured or tabulated enthalpies, which include the vibrations that these energies lack. r²SCAN+rVV10's mean errors, with their shares of the enthalpies' mean size, were 0.17 eV (5%) for 19 sublimations of halides, 0.10 eV (9%) for 13 gaseous dimers and adducts, 0.31 eV (33%) for 9 gas reactions that each exchange two to four F for Cl (half of it from InF₃ alone) and 0.33 eV (35%) for 4 reactions that form gaseous acetylacetonates. In the first two groups its values mostly lie above the enthalpies. On r²SCAN+rVV10's structures the four shares were 4, 8, 50 and 52% in HSE06-D3(BJ); 11, 10, 39 and 46% in rev-vdW-DF2; 43, 42, 41 and 53% in RPBE; 4, 5, 35 and 24% in ωB97M-V.", "Energies are electronic ones, extrapolated to no smearing, with no zero-point, thermal or entropy terms and no spin–orbit coupling. They hold for this slab and coverage, and the slab's size wasn't varied for this case.", "Products in which the halogen has also taken the site of one of the surface's O weren't sought, so the series leave out the few that turned up. "], "doubts": ["The face's indices are those of the setting Pbnm. The slab is one sheet, which is too thin for a step that removes Mo."], "reacting_bonds": {"where_the_product's_search_began": "C goes to a terminal O that isn't bonded to that Mo atom", "bonds_to_form": ["Cl76–Mo55", "C73–O67"], "bonds_to_break": ["C73–Cl76"]}, "outcome": "No path for this step was found, so the barrier is unknown. The search ended thus: “The search hadn't ended after 540 DFT calculations.” The product is the lowest that a separate search with the potential found, relaxed by DFT.", "values": [{"quantity": "barrier", "definition": "No path was found.", "eV": null}, {"quantity": "adsorption energy", "definition": "The energy of the adsorbed complex less that of the reactants apart. It's negative where the gas binds, before it reacts. Only places near the reacting sites were searched.", "eV": {"r²SCAN+rVV10": -0.29, "HSE06-D3(BJ)": -0.33, "rev-vdW-DF2": -0.22, "RPBE": 0.21, "ωB97M-V": -0.3}, "agreement": "The slab's 4 methods with dispersion agree on the sign, and span 0.11 eV, or 38% of r²SCAN+rVV10's value. RPBE, without dispersion, has the opposite sign to r²SCAN+rVV10.", "zero_point_term_to_add_eV": {"r²SCAN+rVV10": 0.01}}, {"quantity": "reaction energy", "definition": "The energy of the surface after the step less that of the reactants apart. It's negative where the step releases energy.", "eV": {"r²SCAN+rVV10": 0.31, "HSE06-D3(BJ)": 0.27, "rev-vdW-DF2": 0.49, "RPBE": 1.61, "ωB97M-V": 0.48}, "agreement": "The slab's 4 methods with dispersion agree on the sign, and span 0.22 eV, or 71% of r²SCAN+rVV10's value. RPBE, without dispersion, has the same sign as r²SCAN+rVV10.", "zero_point_term_to_add_eV": {"r²SCAN+rVV10": 0.05}}], "notes": ["HSE06-D3(BJ)'s values are less sure, since the program warned of the surface before the step, the adsorbed complex and the surface after the step (dispersion reference change).", "D3's coefficients for Mo switch near these structures, by a step of about 0.15 eV for each such atom, so HSE06-D3(BJ)'s values, and any that build on them, are less sure."], "states": {"about": "All of these are r²SCAN+rVV10's, unless a key names another method. An atom's number is its place in the cell, and a bonded neighbour is any atom within about 1.3 times the sum of the covalent radii, which at a saddle can be a mere contact. Energies count from the surface before the step, with any arriving gas far away. A slab's gap and edges are those of the whole thin slab at its k-points, surface states and underside included, so they aren't the material's own. Where a molecule has no bound empty level, its LUMO is a state of its box. The dipole is the whole cell's, and is positive where its positive end is on top.", "in_order": [{"state": "the surface before the step", "is": "a minimum", "bonded_neighbours_Å": {"Mo55": "O64 1.67, O46 1.75, O37 1.93, O43 1.94, O48 2.18, O28 2.40", "O67": "Mo58 1.67"}, "bader_charges_e": {"Mo55": 2.8, "O67": -0.71}, "gap_eV": {"r²SCAN+rVV10": 2.68, "HSE06-D3(BJ)": 3.66}, "band_edges_from_the_vacuum_eV": {"r²SCAN+rVV10": {"highest_filled": -9.24, "lowest_empty": -6.57}, "HSE06-D3(BJ)": {"highest_filled": -9.99, "lowest_empty": -6.33}}, "dipole_e_Å": 0.03}, {"state": "the arriving gas", "is": "a molecule of CCl₄", "lengths_Å": {"C73–Cl76": 1.77}, "bonded_neighbours_Å": {"C73": "Cl77 1.77, Cl76 1.77, Cl75 1.77, Cl74 1.77", "Cl76": "C73 1.77"}, "bader_charges_e": {"C73": 0.54, "Cl76": -0.13}, "homo_lumo_gap_eV": {"r²SCAN+rVV10": 5.31, "HSE06-D3(BJ)": 6.55}}, {"state": "the adsorbed complex", "is": "a minimum off the path, the lowest that was found with the gas whole, which may lie at another site", "energy_eV": -0.29, "lengths_Å": {"C73–Cl76": 1.77, "Cl75–O71": 3.03, "Cl76–O64": 3.23}, "bonded_neighbours_Å": {"O64": "Mo55 1.66", "O71": "Mo62 1.67", "C73": "Cl74 1.77, Cl77 1.77, Cl76 1.77, Cl75 1.78", "Cl75": "C73 1.78", "Cl76": "C73 1.77"}, "bader_charges_e": {"O64": -0.71, "O71": -0.72, "C73": 0.54, "Cl75": -0.13, "Cl76": -0.12, "sum over the atoms from the gas": 0.03}, "gap_eV": {"r²SCAN+rVV10": 1.53, "HSE06-D3(BJ)": 2.44}, "dipole_e_Å": 0.08}, {"state": "the surface after the step", "is": "a minimum", "energy_eV": 0.31, "lengths_Å": {"Cl76–Mo55": 2.31, "C73–O67": 1.37, "C73–Cl76": 3.47}, "bonded_neighbours_Å": {"Mo55": "O64 1.66, O46 1.74, O43 1.95, O48 2.28, Cl76 2.31", "O67": "C73 1.37, Mo58 1.87", "C73": "O67 1.37, Cl74 1.77, Cl77 1.78, Cl75 1.79", "Cl76": "Mo55 2.31"}, "bader_charges_e": {"Mo55": 2.65, "O67": -1.09, "C73": 1.02, "Cl76": -0.47, "sum over the atoms from the gas": 0.16}, "gap_eV": {"r²SCAN+rVV10": 1.85, "HSE06-D3(BJ)": 2.72}, "band_edges_from_the_vacuum_eV": {"r²SCAN+rVV10": {"highest_filled": -8.12, "lowest_empty": -6.27}, "HSE06-D3(BJ)": {"highest_filled": -8.77, "lowest_empty": -6.04}}, "dipole_e_Å": 0.23, "other_bonds_since_the_reactants": "O28–Mo55 and O37–Mo55 parted"}]}, "structures": {"about": "Positions in Å of the reacting groups and the atoms that hold them, with the vacuum along +z. The minima and saddles are r²SCAN+rVV10's. The slab is periodic in its plane, so two bonded atoms may be printed a cell apart.", "the surface before the step": "O28 0.91 -0.01 8.18; O37 2.75 -0.01 10.04; O43 -0.93 -0.01 10.04; O46 0.91 2.02 10.31; O48 0.91 -1.89 10.31; Mo55 0.92 0.28 10.56; Mo58 4.59 0.28 10.56; O64 0.91 0.13 12.22; O67 4.59 0.13 12.22", "the surface after the step": "O28 0.92 -0.03 8.05; O37 2.88 -0.03 10.02; O43 -0.99 -0.02 10.02; O46 1.10 1.84 10.55; O48 0.78 -1.78 10.40; Mo55 0.52 0.33 11.20; Mo58 4.54 0.31 10.43; O64 -0.47 0.89 12.42; O67 4.69 0.19 12.29; C73 4.82 0.90 13.45; Cl74 4.95 -0.27 14.78; Cl75 3.40 1.95 13.71; Cl76 1.85 -0.75 12.74; Cl77 6.27 1.93 13.40"}, "run_times": ["search for a molecule's low forms with the learned potential OrbMol-v2 (5 atoms): 11 s on 8 vCPUs (Intel Xeon).", "search for the step's paths with the learned potential PET-MAD and D3(BJ), 2 runs (77 atoms): 7,700 to 11,891 s each on 16 vCPUs (AMD EPYC).", "r²SCAN+rVV10 relaxation, with the learned potential PET-MAD choosing the steps, 9 runs (72 to 77 atoms): 47 to 1,561 s each on 16 vCPUs (AMD EPYC, Intel Xeon).", "r²SCAN+rVV10 single point, with a search for lower electronic states, 9 runs (72 to 77 atoms): 70 to 169 s each on 16 vCPUs (AMD EPYC, Intel Xeon).", "r²SCAN+rVV10 relaxation of a molecule in the DFT code, with the learned potential PET-MAD choosing the steps (5 atoms): 22 s on 8 vCPUs (AMD EPYC).", "r²SCAN+rVV10 single point of a molecule in the DFT code, with a search for lower electronic states (5 atoms): 18 s on 8 vCPUs (AMD EPYC).", "r²SCAN+rVV10 search for saddles and their ends in the DFT code, with the learned potential PET-MAD choosing the steps, 2 runs (77 atoms): 6,378 to 7,386 s each on 16 vCPUs (AMD EPYC).", "search for the lowest product with the learned potential PET-MAD and D3(BJ) (77 atoms): 353 s on 16 vCPUs (Intel Xeon).", "rev-vdW-DF2 single point of a molecule in the DFT code, with a search for lower electronic states (5 atoms): 24 s on 8 vCPUs (AMD EPYC).", "RPBE single point of a molecule in the DFT code, with a search for lower electronic states (5 atoms): 11 s on 8 vCPUs (AMD EPYC).", "HSE06-D3(BJ) single point of a molecule in the DFT code, with a search for lower electronic states (5 atoms): 26 s on 8 vCPUs (AMD EPYC).", "ωB97M-V single point of a molecule in the DFT code, with a search for lower electronic states (5 atoms): 57 s on 8 vCPUs (AMD EPYC).", "rev-vdW-DF2 single point, with a search for lower electronic states, 4 runs (72 to 77 atoms): 29 to 52 s each on 16 vCPUs (AMD EPYC, Intel Xeon).", "RPBE single point, with a search for lower electronic states, 4 runs (72 to 77 atoms): 21 to 48 s each on 16 vCPUs (AMD EPYC, Intel Xeon).", "HSE06-D3(BJ) single point, with a search for lower electronic states (72 atoms): 13 s on one H200.", "ωB97M-V single point, with a search for lower electronic states (72 atoms): 22 s on one H200.", "HSE06-D3(BJ) single point, with a search for lower electronic states, 3 runs (77 atoms): 255 to 714 s each on 16 vCPUs (AMD EPYC, Intel Xeon).", "ωB97M-V single point, with a search for lower electronic states, 3 runs (77 atoms): 751 to 1,425 s each on 16 vCPUs (AMD EPYC, Intel Xeon).", "r²SCAN+rVV10 force constants by finite differences in the DFT code, 4 runs (72 to 77 atoms): 430 to 1,562 s each on 16 vCPUs (AMD EPYC, Intel Xeon).", "r²SCAN+rVV10 force constants by finite differences in the DFT code (5 atoms): 120 s on 8 vCPUs (AMD EPYC)."]}